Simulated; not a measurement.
{"formula": "TiRhCuZn", "space_group": "I-4m2", "property": "plasma frequency and Fermi velocity", "method": {"name": "r²SCAN", "program": "The DFT code and BoltzTraP2 26.3.1", "known_error": "In our tests on 28 metals, its plasma frequencies missed the measured ones by 13% in the median and were mostly too high, most of all in the magnets Fe and FeSn, at 1.7 and 2.6 times the measured."}, "notes": ["BoltzTraP2 interpolated the bands from 330 irreducible k-points. The sums over the Fermi surface are at 300 K, without spin–orbit coupling. The plasma frequency is Drude's, unscreened. All electrons are taken to have one mean free path λ, which isn't calculated. Correlations that make electrons heavier are left out."], "structure": {"cell": {"a": 3.842, "c": 7.32}, "sites": [["Ti", "2a", 0, 0, 0], ["Rh", "2c", 0, 0.5, 0.25], ["Cu", "2d", 0, 0.5, 0.75], ["Zn", "2b", 0, 0, 0.5]], "relaxed_in": "r²SCAN", "starting_structure": "a calculated one from the Alexandria database"}, "values": {"plasma_frequency_eV": 1.97, "rms_fermi_velocity_1e5_m_per_s": 2.65, "resistivity_times_mean_free_path_1e-16_ohm_m2": 41.1, "lowest_plasma_frequency_eV": 1.22, "highest_plasma_frequency_eV": 2.25, "resistivity_times_mean_free_path_along_best_axis_1e-16_ohm_m2": 34.8, "resistivity_times_mean_free_path_along_worst_axis_1e-16_ohm_m2": 64.8}, "ground_state": {"method": "r²SCAN", "program": "dft", "energy_above_hull_meV_per_atom": 68, "magnetic_order": "none"}, "notes_on_the_results": {"notes": ["The plasma frequency is 2.25 eV in the ab plane and 1.22 along c, with a root mean square of 1.97. On their own k-mesh, these sums have 0.28 states per eV and atom at the Fermi level.", "The resistivity times λ is 34.8 × 10⁻¹⁶ Ω m² in the ab plane and 64.8 along c, with a harmonic mean of 41.1."]}, "run_times": {"this_property": ["r²SCAN single point with band energies, 3 runs (4 atoms, 800 k-points): from 11 s (bands at 163 k-points) to 16 s (bands at 320 k-points) on 4 vCPUs (AMD EPYC), summing to 43 s.", "BoltzTraP2, band interpolation and Boltzmann transport, 2 runs (4 atoms, 4 bands): 6 s (163 irreducible k-points) and 7 s (330 irreducible k-points) on 4 vCPUs (AMD EPYC).", "Together these used 3.7 vCPU-minutes."]}}